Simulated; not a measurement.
{"formula": "OsSb2", "space_group": "Pnnm", "property": "band gap under pressure", "method": {"name": "r²SCAN, from cells of slightly less and more volume with the shape and atoms relaxed, at 0 K", "program": "dft", "known_error": "In our tests of r²SCAN on nine mostly stiff crystals without moments, the gap's dE/d ln V was on average 1.0 eV from the measured one and its dE/dP 7 meV per GPa, though a soft crystal's error per GPa can be many times that."}, "notes": ["The slopes leave out spin–orbit coupling, which can change them."], "caution": "Some of these results are doubtful; see the notes after them.", "structure": {"cell": {"a": 5.967, "b": 6.723, "c": 3.243}, "sites": [["Os", "2a", 0, 0, 0], ["Sb", "4g", 0.1819, 0.3589, 0]], "relaxed_in": "r²SCAN", "starting_structure": "a measured one from the Crystallography Open Database"}, "values": {"gap_slope_with_pressure_meV_per_GPa": 3.7, "gap_slope_with_log_volume_eV": -0.5, "least_direct_gap_slope_with_log_volume_eV": -1.51, "hydrostatic_bulk_modulus_GPa": 137}, "ground_state": {"method": "r²SCAN", "program": "dft", "energy_above_hull_meV_per_atom": 0, "band_gap_eV": 0.5, "band_gap_with_spin_orbit_eV": 0.57, "magnetic_order": "none"}, "notes_on_the_results": {"notes": ["With 2% less and more volume (steps of 0.02 in ln V), and the shape and atoms relaxed, the pressure changes by +2.87 and −2.60 GPa, which is a bulk modulus of 137 GPa. Each 1% of volume changes a by 0.24%, b by 0.28% and c by 0.48%.", "The r²SCAN gap changes by +9 meV when squeezed and by −11 meV when stretched, so dE/d ln V is −0.50 eV and dE/dP is 3.7 meV per GPa.", "The least direct gap changes by +30 meV when squeezed and by −30 meV when stretched, so its dE/d ln V is −1.51 eV and its dE/dP is 11.0 meV per GPa.", "A slope of under 1 eV in the volume is within the method's error, so even its sign is unsure.", "The remaining notes are on the crystal's structure and ground state.", "Without spin–orbit coupling, a narrow gap in r²SCAN of a compound of Sb, Te, Hg or Tl can be too wide as well as too narrow."]}, "run_times": {"this_property": ["r²SCAN relaxation in a fixed cell, 6 runs (6 atoms, 300 k-points): from 11 s (1 step) to 26 s (4 steps) on 4 vCPUs (AMD EPYC), summing to 1.8 min.", "r²SCAN single point with band energies, 3 runs (6 atoms, 168 k-points): from 9 s (bands at 56 k-points) to 9 s (bands at 58 k-points) on 4 vCPUs (AMD EPYC), summing to 27 s.", "Together these used 9.1 vCPU-minutes."]}}